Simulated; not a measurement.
{"material": "PbFI on MoSSe", "family": "stacked monolayers of unlike semiconductors", "design": {"first": "MoSSe", "second": "PbFI"}, "what": "The band offsets of one monolayer on another. The barrier for an electron is the second sheet's conduction edge less the first's, and for a hole the first's valence edge less the second's. Where a sheet's two faces are of different elements, the one named last faces the other sheet. A polar sheet's free structure may be given either way up. No sheet's stability was tested. Structures are Cartesian, in Å.", "method": "Each free sheet is relaxed in r²SCAN+rVV10 within its structure type, after a rough relaxation in PBEsol. Its band edges against the vacuum are HSE06's, with r²SCAN's shift by spin–orbit coupling. A slightly strained common cell, relaxed in r²SCAN+rVV10, adds the dipole that joining makes. It stands for a twisted or incommensurate stack, on which the spacing and binding depend. The sheets' mixing of states and screening of each other are left out, as are excitons, and an alloy is one ordered cell. All is in VASP, without spin polarisation.", "check_against_measurements": {"summary": "No barrier for electrons was scored against a measurement in this family. Five between dichalcogenides of Mo, W or Pt were missed by 0.07 eV on average (Baranowski 2017, Li 2021, Catanzaro 2023, Zhao 2024, Zhang 2025). The one that was found for another sheet, from MoS₂ into BN, is converted from two measurements for holes that disagree (Xing 2020, Huberich 2026), and the calculation is 1.3 eV under their mean. The barrier for holes failed its check, mostly through doubtful measurements that it missed by up to 2.8 eV, as from WSe₂ into SnS₂ (Zribi 2019). It was 0.4 to 0.5 eV too small into BN from three dichalcogenides (Ulstrup 2019, Sushko 2020, Magorrian 2022), and 0.4 too large from MoSe₂ into PbI₂ (Xiao 2020). From WS₂ into GaS it is 0.97 eV, against 0.58 for stoichiometric GaS and 0.92 for a sulphur-poor film (Lu 2021). The least change below is a guess from those misses. No binding energy was checked.", "properties": {"barrier for electrons": {"bar": "unchecked", "least_change_taken_as_resolved": "0.6 eV"}}, "failed": {"barrier for holes": "an error in a change of 1.12 eV, against a bar of 0.35 and 1.07 for predicting no change, mostly through three doubtful measurements among nine"}}, "caution": "Some of these results are doubtful; see the notes after them.", "first": {"name": "MoSSe", "formula": "MoSeS", "structure_type": "trigonal prisms, like MoS₂", "edges_against_the_facing_vacuum_eV": {"r2SCAN": {"valence": -5.475, "conduction": -3.816}, "HSE06": {"valence": -5.696, "conduction": -3.662}, "HSE06_with_spin_orbit_shift": {"valence": -5.606, "conduction": -3.668}}, "edges_in_this_cell's_zone": ["K", "K"], "gap_eV": 1.938, "least_direct_gap_eV": 1.938, "vacuum_rise_from_far_to_facing_side_eV": -0.748, "before_relaxing": {"symbols": ["S", "Mo", "Se"], "cell": [[3.1571, 0.0, 0.0], [-1.57855, 2.734129, 0.0], [0.0, 0.0, 17.374148]], "positions": [[-0.0, 1.822753, 7.0], [0.0, 0.0, 8.576602], [-0.0, 1.822753, 10.374148]]}, "relaxed": {"symbols": ["S", "Mo", "Se"], "cell": [[3.239897, 0.0, 0.0], [-1.619949, 2.805833, 0.0], [0.0, 0.0, 17.215508]], "positions": [[-0.0, 1.870555, 7.0], [-0.0, 0.0, 8.522285], [-0.0, 1.870555, 10.215508]]}}, "second": {"name": "PbFI", "formula": "PbIF", "structure_type": "square, like PbFCl", "edges_against_the_facing_vacuum_eV": {"r2SCAN": {"valence": -6.856, "conduction": -4.096}, "HSE06": {"valence": -7.173, "conduction": -3.957}, "HSE06_with_spin_orbit_shift": {"valence": -6.892, "conduction": -4.119}}, "edges_in_this_cell's_zone": ["0.31 Å⁻¹ from Γ", "Γ"], "gap_eV": 2.774, "least_direct_gap_eV": 3.157, "vacuum_rise_from_far_to_facing_side_eV": 0.0, "before_relaxing": {"symbols": ["I", "Pb", "F", "F", "Pb", "I"], "cell": [[3.944, 0.0, 0.0], [0.0, 3.944, 0.0], [0.0, 0.0, 20.2392]], "positions": [[0.0, 1.972, 7.0], [1.972, 0.0, 8.89], [0.0, 0.0, 10.1196], [1.972, 1.972, 10.1196], [0.0, 1.972, 11.3492], [1.972, 0.0, 13.2392]]}, "relaxed": {"symbols": ["I", "Pb", "F", "F", "Pb", "I"], "cell": [[4.173174, 0.0, 0.0], [0.0, 4.173174, 0.0], [0.0, 0.0, 20.123695]], "positions": [[0.0, 2.086587, 7.0], [2.086587, 0.0, 8.608933], [0.0, 0.0, 10.061847], [2.086587, 2.086587, 10.061847], [0.0, 2.086587, 11.514761], [2.086587, 0.0, 13.123695]]}}, "alignment": "type II, with electrons in PbFI and holes in MoSSe, 1.41 eV apart", "barriers_from_first_into_second_eV": {"electron": -0.53, "hole": 1.365}, "stack": {"principal_strains": [[0.0153, -0.0042], [0.0043, -0.0147]], "spacing_A": 3.681, "rigid_binding_meV_per_A2": 12.85, "rise_of_second_sheet_by_the_dipole_eV": -0.079, "before_relaxing": {"symbols": ["S", "Mo", "Se", "S", "Mo", "Se", "S", "Mo", "Se", "S", "Mo", "Se", "S", "Mo", "Se", "S", "Mo", "Se", "S", "Mo", "Se", "S", "Mo", "Se", "S", "Mo", "Se", "S", "Mo", "Se", "S", "Mo", "Se", "S", "Mo", "Se", "S", "Mo", "Se", "S", "Mo", "Se", "S", "Mo", "Se", "I", "Pb", "F", "F", "Pb", "I", "I", "Pb", "F", "F", "Pb", "I", "I", "Pb", "F", "F", "Pb", "I", "I", "Pb", "F", "F", "Pb", "I", "I", "Pb", "F", "F", "Pb", "I", "I", "Pb", "F", "F", "Pb", "I", "I", "Pb", "F", "F", "Pb", "I", "I", "Pb", "F", "F", "Pb", "I"], "cell": [[11.742725, 0.0, 0.0], [-0.223477, 11.740598, 0.0], [0.0, 0.0, 26.813203]], "positions": [[4.252392, 9.65338, 7.0], [2.922815, 10.957891, 8.522285], [4.252392, 9.65338, 10.215508], [7.398684, 8.870674, 7.0], [6.069107, 10.175185, 8.522285], [7.398684, 8.870674, 10.215508], [10.544976, 8.087967, 7.0], [9.215398, 9.392478, 8.522285], [10.544976, 8.087967, 10.215508], [1.948543, 7.305261, 7.0], [0.618965, 8.609772, 8.522285], [1.948543, 7.305261, 10.215508], [5.094835, 6.522554, 7.0], [3.765257, 7.827065, 8.522285], [5.094835, 6.522554, 10.215508], [8.241126, 5.739848, 7.0], [6.911549, 7.044359, 8.522285], [8.241126, 5.739848, 10.215508], [11.387418, 4.957141, 7.0], [10.057841, 6.261652, 8.522285], [11.387418, 4.957141, 10.215508], [2.790985, 4.174435, 7.0], [1.461407, 5.478946, 8.522285], [2.790985, 4.174435, 10.215508], [5.937277, 3.391728, 7.0], [4.607699, 4.696239, 8.522285], [5.937277, 3.391728, 10.215508], [9.083569, 2.609022, 7.0], [7.753991, 3.913533, 8.522285], [9.083569, 2.609022, 10.215508], [0.487135, 1.826315, 7.0], [10.900283, 3.130826, 8.522285], [0.487135, 1.826315, 10.215508], [3.633427, 1.043609, 7.0], [2.30385, 2.34812, 8.522285], [3.633427, 1.043609, 10.215508], [6.779719, 0.260902, 7.0], [5.450141, 1.565413, 8.522285], [6.779719, 0.260902, 10.215508], [9.702534, 11.218793, 7.0], [8.596433, 0.782707, 8.522285], [9.702534, 11.218793, 10.215508], [1.1061, 10.436087, 7.0], [0.0, 0.0, 8.522285], [1.1061, 10.436087, 10.215508], [10.445211, 7.507873, 19.813203], [7.50953, 7.507873, 18.20427], [8.949436, 8.975448, 16.751356], [9.005305, 6.040299, 16.751356], [10.445211, 7.507873, 15.298442], [7.50953, 7.507873, 13.689508], [4.573849, 7.507873, 19.813203], [1.638167, 7.507873, 18.20427], [3.078073, 8.975448, 16.751356], [3.133943, 6.040299, 16.751356], [4.573849, 7.507873, 15.298442], [1.638167, 7.507873, 13.689508], [7.565399, 4.572724, 19.813203], [4.629718, 4.572724, 18.20427], [6.069624, 6.040299, 16.751356], [6.125493, 3.105149, 16.751356], [7.565399, 4.572724, 15.298442], [4.629718, 4.572724, 13.689508], [10.55695, 1.637575, 19.813203], [7.621269, 1.637575, 18.20427], [9.061175, 3.105149, 16.751356], [9.117044, 0.17, 16.751356], [10.55695, 1.637575, 15.298442], [7.621269, 1.637575, 13.689508], [1.694037, 4.572724, 19.813203], [10.501081, 4.572724, 18.20427], [0.198261, 6.040299, 16.751356], [0.254131, 3.105149, 16.751356], [1.694037, 4.572724, 15.298442], [10.501081, 4.572724, 13.689508], [4.685587, 1.637575, 19.813203], [1.749906, 1.637575, 18.20427], [3.189812, 3.105149, 16.751356], [3.245681, 0.17, 16.751356], [4.685587, 1.637575, 15.298442], [1.749906, 1.637575, 13.689508], [7.453661, 10.443023, 19.813203], [4.517979, 10.443023, 18.20427], [6.181363, 0.17, 16.751356], [6.013755, 8.975448, 16.751356], [7.453661, 10.443023, 15.298442], [4.517979, 10.443023, 13.689508], [1.582298, 10.443023, 19.813203], [10.389342, 10.443023, 18.20427], [0.31, 0.17, 16.751356], [0.142392, 8.975448, 16.751356], [1.582298, 10.443023, 15.298442], [10.389342, 10.443023, 13.689508]]}, "relaxed": {"symbols": ["S", "Mo", "Se", "S", "Mo", "Se", "S", "Mo", "Se", "S", "Mo", "Se", "S", "Mo", "Se", "S", "Mo", "Se", "S", "Mo", "Se", "S", "Mo", "Se", "S", "Mo", "Se", "S", "Mo", "Se", "S", "Mo", "Se", "S", "Mo", "Se", "S", "Mo", "Se", "S", "Mo", "Se", "S", "Mo", "Se", "I", "Pb", "F", "F", "Pb", "I", "I", "Pb", "F", "F", "Pb", "I", "I", "Pb", "F", "F", "Pb", "I", "I", "Pb", "F", "F", "Pb", "I", "I", "Pb", "F", "F", "Pb", "I", "I", "Pb", "F", "F", "Pb", "I", "I", "Pb", "F", "F", "Pb", "I", "I", "Pb", "F", "F", "Pb", "I"], "cell": [[11.742725, 0.0, 0.0], [-0.223477, 11.740598, 0.0], [0.0, 0.0, 27.031589]], "positions": [[4.252038, 9.652416, 7.001561], [2.919122, 10.961249, 8.522767], [4.252095, 9.644642, 10.19824], [7.403048, 8.869211, 7.005029], [6.065802, 10.17802, 8.517063], [7.399929, 8.876163, 10.208681], [10.547095, 8.086433, 7.006448], [9.213569, 9.396249, 8.522429], [10.546006, 8.085517, 10.216807], [1.949557, 7.306061, 7.0], [0.615057, 8.613809, 8.522588], [1.954868, 7.300654, 10.192098], [5.100752, 6.517141, 7.006454], [3.764526, 7.827806, 8.512722], [5.095071, 6.525298, 10.214144], [8.241235, 5.74022, 7.006979], [6.909806, 7.048026, 8.526146], [8.242895, 5.735589, 10.21416], [11.386992, 4.956889, 7.002497], [10.054141, 6.265768, 8.522724], [11.395962, 4.958492, 10.199503], [2.794761, 4.168123, 7.005364], [1.460827, 5.480108, 8.513083], [2.788026, 4.172964, 10.214021], [5.936902, 3.391919, 7.007017], [4.604705, 4.69857, 8.527411], [5.941533, 3.389239, 10.212318], [9.084046, 2.608752, 7.003036], [7.75154, 3.916566, 8.522199], [9.088254, 2.609247, 10.210347], [0.488138, 1.823498, 7.004528], [10.89657, 3.134657, 8.517844], [0.482034, 1.825915, 10.207284], [3.634962, 1.042113, 7.0068], [2.300025, 2.349771, 8.524867], [3.637088, 1.042794, 10.214116], [6.780534, 0.260779, 7.004335], [5.447037, 1.568713, 8.522524], [6.778861, 0.256377, 10.208339], [9.704289, 11.219005, 7.004011], [8.591729, 0.788123, 8.519751], [9.699722, 11.222477, 10.203439], [1.10817, 10.434386, 7.006486], [-0.003086, 0.002612, 8.522046], [1.108409, 10.434848, 10.216677], [10.445195, 7.507697, 20.031427], [7.510173, 7.507321, 18.42154], [8.948223, 8.974994, 16.953664], [9.00431, 6.03972, 16.964491], [10.445739, 7.50906, 15.504729], [7.508025, 7.502974, 13.886195], [4.573725, 7.507576, 20.031395], [1.638527, 7.507615, 18.420854], [3.077488, 8.975281, 16.954346], [3.133783, 6.039427, 16.962871], [4.576126, 7.506522, 15.504587], [1.633487, 7.51101, 13.904166], [7.565334, 4.572556, 20.031589], [4.630581, 4.57198, 18.421543], [6.067584, 6.040643, 16.954124], [6.124932, 3.10468, 16.964486], [7.566273, 4.573418, 15.502674], [4.629074, 4.574593, 13.881795], [10.557, 1.637207, 20.031422], [7.621315, 1.637653, 18.421073], [9.060643, 3.103844, 16.954855], [9.11634, 0.169723, 16.963019], [10.556946, 1.638756, 15.50409], [7.621929, 1.638902, 13.882347], [1.693997, 4.572475, 20.031427], [10.501218, 4.572626, 18.421064], [0.19705, 6.039368, 16.954443], [0.253564, 3.104545, 16.96291], [1.696199, 4.571792, 15.504528], [10.493382, 4.568449, 13.891808], [4.685364, 1.637262, 20.031554], [1.750561, 1.637152, 18.421515], [3.188238, 3.10577, 16.954148], [3.245096, 0.169937, 16.964449], [4.685812, 1.637721, 15.502951], [1.756031, 1.638541, 13.887733], [7.453667, 10.442633, 20.031415], [4.51825, 10.442963, 18.421053], [6.1814, 0.169386, 16.954798], [6.01341, 8.974911, 16.962896], [7.45378, 10.443757, 15.504118], [4.521931, 10.451828, 13.894878], [1.582123, 10.442694, 20.031398], [10.389726, 10.442765, 18.421454], [0.309208, 0.169697, 16.953618], [0.141451, 8.975203, 16.964169], [1.582181, 10.443688, 15.505025], [10.394598, 10.437234, 13.892014]]}}, "notes_on_the_results": {"warnings": ["One barrier is too near zero for this method to settle the type of alignment."]}, "run_times": ["r²SCAN+rVV10 relaxation of a free sheet in VASP, on 10×10 k-points (3 atoms): 259 s on 16 vCPUs (AMD EPYC).", "r²SCAN and HSE06 bands of a free sheet in VASP, on 18×18 k-points (3 atoms): 279 s on 16 vCPUs (Intel Xeon).", "r²SCAN bands of a free sheet with spin–orbit coupling in VASP, on 36×36 k-points (3 atoms): 435 s on 16 vCPUs (Intel Xeon).", "r²SCAN+rVV10 relaxation of a free sheet in VASP, on 8×8 k-points (6 atoms): 1,431 s on 16 vCPUs (AMD EPYC).", "r²SCAN and HSE06 bands of a free sheet in VASP, on 12×12 k-points (6 atoms): 859 s on 16 vCPUs (AMD EPYC).", "r²SCAN bands of a free sheet with spin–orbit coupling in VASP, on 24×24 k-points (6 atoms): 965 s on 16 vCPUs (AMD EPYC).", "r²SCAN+rVV10 search for the stack's spacing in VASP, on 2×2 k-points (93 atoms): 2,139 s on 60 vCPUs (Intel Xeon).", "r²SCAN+rVV10 relaxation of the stack in VASP, on 2×2 k-points (93 atoms): 2,401 s on 60 vCPUs (Intel Xeon).", "r²SCAN+rVV10 energy and dipole of the stack in VASP, on 2×2 k-points (93 atoms): 1,050 s on 60 vCPUs (AMD EPYC).", "r²SCAN+rVV10 energy and dipole of the stack's lower sheet in VASP, on 2×2 k-points (45 atoms): 484 s on 60 vCPUs (AMD EPYC).", "r²SCAN+rVV10 energy and dipole of the stack's upper sheet in VASP, on 2×2 k-points (48 atoms): 593 s on 60 vCPUs (AMD EPYC)."]}